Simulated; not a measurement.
{"formula": "FeB", "space_group": "Pnma", "property": "relaxed structure and ground state", "method": {"name": "r²SCAN+D4", "program": "dft", "in_general": "The crystal is relaxed with density functional theory in a plane-wave PAW code, using r²SCAN+D4, with spin. That is r²SCAN, a meta-GGA functional, with the D4 correction for dispersion forces. DFT starts from a learned potential's guess (PET-MAD or PET-OMat) where that lies near the starting structure, and from the starting structure too where the guess goes far. A few collinear magnetic orders are tried wherever a moment survives, and the relaxation keeps the starting symmetry unless such an order lowers it. All this is at 0 K, for perfectly ordered crystals, without zero-point energy, spin–orbit coupling or a Hubbard U. D4 adds an attraction between pairs of atoms, whose strength goes by their elements, their numbers of neighbours and their estimated charges, and a term for triples. For many elements the pairs' strength can change abruptly with the number of neighbours, which put steps of up to 40 meV per atom in the energies of their measured crystals as we scaled the cells. Such steps turned up with Be, Na, Mg, K, Ca, Cr, Mn, Fe, Co, Ni, Rb, Sr, Tc, Ru, Pd, In, Sn, Cs, Ba, Eu, Re, Os, Tl and Pb, though seldom with some of them. Smaller ones, of up to about 7 meV per atom, also turned up with some of the other elements, most often Mo and W.", "caveats": ["In our tests, without D4, r²SCAN made most magnetic metals' net moments too large, a few by over half. A weak moment can be several times too large, and even a large one may not be real.", "r²SCAN puts the magnetic metals Cr, Fe and Co too low in energy beside many of their compounds, so one that has been made can seem unstable, most of all where that element is among its competing phases. In our tests, the formation energies of CoSb, Co₂P, Zr₂Co, HfCo₂, FeGe, FeSi and Cr₃Si lay about 0.1 to 0.2 eV per atom above measured ones, but those of Pt's alloys with Cr or Fe (CrPt₃, FePt, FePt₃ and Fe₃Pt) lay about as far below."]}, "notes": ["r²SCAN puts the magnetic metals Cr, Fe and Co too low in energy beside many of their compounds, so one that has been made can seem unstable, most of all where that element is among its competing phases. In our tests, the formation energies of CoSb, Co₂P, Zr₂Co, HfCo₂, FeGe, FeSi and Cr₃Si lay about 0.1 to 0.2 eV per atom above measured ones, but those of Pt's alloys with Cr or Fe (CrPt₃, FePt, FePt₃ and Fe₃Pt) lay about as far below.", "In our tests, without D4, r²SCAN made most magnetic metals' net moments too large, a few by over half. A weak moment can be several times too large, and even a large one may not be real.", "The dispersion term of r²SCAN+D4 can change abruptly with an atom's number of neighbours. As we scaled measured crystals' cells, this put steps of up to 39 meV per atom in the energies of some with Fe. We didn't check this crystal or its elements' references for such a step. One could make its cell and energy wrong."], "values": {"volume_Å3_per_atom": 8.04, "density_g_per_cm3": 6.88, "formation_energy_eV_per_atom": -0.282, "band_gap_eV": 0.0, "magnetic_order": "antiferromagnetic", "net_spin_moment_μB_per_formula_unit": 0.0, "largest_atomic_spin_moment_μB": 2.16}, "structure": {"cell": {"a": 5.461, "b": 2.919, "c": 4.034}, "sites": [["Fe", "4c", 0.1805, 0.25, 0.121], ["B", "4c", 0.0358, 0.25, 0.6162]], "relaxed_in": "r²SCAN+D4", "starting_structure": "a measured one from the Crystallography Open Database", "before_relaxation": {"space_group": "Pnma", "cell": {"a": 5.502, "b": 2.948, "c": 4.06}, "sites": [["Fe", "4c", 0.1771, 0.25, 0.1199], ["B", "4c", 0.0363, 0.25, 0.6141]]}}, "measured": ["Measured at 300 K: a = 5.502 Å, b = 2.948 Å and c = 4.060 Å (Bocarsly et al., Chemistry of Materials, 2019; COD 4003012). The relaxed volume is 2.4% smaller. In the measured cell, the relaxed fractional coordinates put every atom within 0.02 Å of its measured place."], "notes_on_the_results": {"notes": ["Relaxed FeB: space group Pnma, 8 atoms in the primitive cell, 8.04 Å³ per atom, 6.88 g/cm³", "Neighbours: Fe has 7 B at 2.13 to 2.18 Å and 10 Fe (4 at 2.60, 2 at 2.64 and 4 at 2.92 Å). B has 2 B at 1.78 Å (110° apart) and 7 Fe at 2.13 to 2.18 Å.", "Formation energy: −0.282 eV per atom, from ferromagnetic bcc Fe (space group Im-3m) and α-rhombohedral B (space group R-3m).", "Magnetism: antiferromagnetic, with no net moment. Spins are parallel out to 2.60 Å, and opposed in half of the Fe–Fe pairs at 2.64 Å and in 1/4 at 2.92 Å. The moments within atomic spheres, whose radii are about 0.4 of each atom's shortest bond and so grow with it, are Fe ±2.16 and ±1.87; B ±0.06 and ±0.03 μB.", "This is the lowest state found from 21 collinear starts. On the structure relaxed from parallel spins, rougher runs with fewer k-points give the states these energies in meV per Fe, by the share of Fe–Fe pairs that are opposed: parallel, 0; this order (none at 2.61 Å, half at 2.63 Å and half at 3.92 Å), +5.0; half at 2.61 Å, none at 2.63 Å and all at 3.92 Å, +28; none at 2.61 Å, all at 2.63 Å and all at 3.92 Å, +39; all at 2.61 Å, none at 2.63 Å and none at 3.92 Å, +102. With each relaxed and with the full k-points, this state lies 11.9 meV per Fe below parallel spins. The list leaves out further states, from +51 up.", "This order strains the crystal by up to 0.3% and shifts atoms by up to 0.04 Å, which is averaged out in the structure above.", "Band gap (r²SCAN+D4): none, so it is a metal. The density of states at the Fermi level, averaged over about 0.1 eV, is 0.43 per eV per atom."]}, "run_times": {"this_calculation": ["r²SCAN+D4 single point, 17 runs (8 atoms): from 6 s (490 k-points, light settings) to 37 s (504 k-points, spin-polarised, light settings) on 4 vCPUs, summing to 5.8 min.", "r²SCAN+D4 single point, 15 runs (spin-polarised): from 7 s (16 atoms, 250 k-points, light settings) to 42 s (16 atoms, 648 k-points) on 16 vCPUs, summing to 3.7 min.", "r²SCAN+D4 relaxation, 3 runs (spin-polarised): from 42 s (16 atoms, 280 k-points, 6 steps) to 2.3 min (16 atoms, 300 k-points, 10 steps) on 16 vCPUs, summing to 4.6 min.", "r²SCAN+D4 single point with band energies (16 atoms, 648 k-points, bands at 449 k-points, spin-polarised): 52 s on 16 vCPUs (AMD EPYC).", "Together these used 2.8 vCPU-hours."]}}